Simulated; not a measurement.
{"formula": "In2IrO6", "space_group": "P4_2/mnm", "property": "orbital make-up of the electronic states", "method": {"name": "r²SCAN, with Löwdin's projections of the states", "program": "our DFT code", "known_error": "In our tests on 61 crystals, our DFT code and VASP agreed within 0.05 eV on a centre and 1 point on a share nine times in ten, but another choice of orbitals often changes a share by 10 to 60% of itself, and typically moves a centre by 0.1 eV, or by 0.3 for an early metal's d and 0.7 for a metal's p."}, "notes": ["Our DFT code projects the states on free atoms' orbitals, made orthogonal by Löwdin's method, and our own script averages over energy, so counts and shares are approximate.", "A shell's centre is the mean energy of the middle 80% of its filled states, over all its element's atoms, and its marks are the means around their 10% and 90% points. Its count includes its share of the bonds, so a formally empty shell has one too.", "What a shell has below the lowest energy that is counted, as in the 2s bands of N, O and F, is left out, so its count can be short.", "Energies are from the valence-band top, and states are counted down to −12 eV, or −17 for In 5s. A shell may have gaps between its marks, so its centre is a mean and needn't be a level. Weight in a distant band can pull a mark far out, and the centre too.", "The shares of the highest filled and the lowest empty state are means over any states that are degenerate with them. Those within 0.3 eV can differ, since a flatter band nearby can outweigh that state.", "The rest of the states lies in shells that aren't named, such as most elements' outer s, or in no orbital, as between the atoms. Most metals' empty p shells aren't projected on, so their neighbours' counts and shares take in part of that weight.", "These states are calculated without spin–orbit coupling, which would split In 5p and Ir 5d, and could mix or swap the make-up of the band edges.", "The remaining notes are on the crystal's structure and ground state.", "The ground state's band edges weren't searched for again with spin–orbit coupling, so its gap with that may be too wide. The ground state's two gaps alone don't show whether spin–orbit coupling has inverted the bands.", "The magnetic orders were compared without spin–orbit coupling, which is strong on Ir, and can change which is lowest.", "r²SCAN can choose the wrong magnetic order, or give one to a crystal that really has none."], "caution": "The crystal's structure or ground state is in some doubt; see the notes after the results.", "structure": {"cell": {"a": 4.741, "c": 9.828}, "sites": [["In", "4e", 0, 0, 0.3317], ["Ir", "2a", 0, 0, 0], ["O", "4f", 0.2787, 0.2787, 0], ["O", "8j", 0.3131, 0.3131, 0.3476]], "relaxed_in": "r²SCAN", "starting_structure": "a calculated one from the Alexandria database"}, "values": {"filled_shells": {"In 5s": {"electrons_per_atom": 0.5, "centre_eV": -5.38, "lower_mark_eV": -7.5, "upper_mark_eV": -1.7}, "In 5p": {"electrons_per_atom": 0.7, "centre_eV": -3.99, "lower_mark_eV": -6.7, "upper_mark_eV": -1.3}, "Ir 5d": {"electrons_per_atom": 6.1, "centre_eV": -4.62, "lower_mark_eV": -7.0, "upper_mark_eV": -0.3}, "O 2p": {"electrons_per_atom": 4.8, "centre_eV": -3.16, "lower_mark_eV": -6.4, "upper_mark_eV": -1.1}}, "shares_within_0.3_eV_of_the_valence_band_top_percent": {"O 2p": 52, "Ir 5d": 41, "In 5p": 4, "In 5s": 1, "the rest": 3}, "shares_within_0.3_eV_of_the_conduction_band_bottom_percent": {"O 2p": 54, "Ir 5d": 42, "In 5p": 2, "the rest": 2}, "shares_of_the_highest_filled_state_percent": {"O 2p": 58, "Ir 5d": 37, "In 5p": 3, "the rest": 2}, "shares_of_the_lowest_empty_state_percent": {"O 2p": 46, "Ir 5d": 44, "In 5p": 5, "In 5s": 1, "the rest": 4}}, "ground_state": {"method": "r²SCAN", "program": "our DFT code", "energy_above_hull_meV_per_atom": 62, "magnetic_order": "antiferromagnetic"}, "notes_on_the_results": {"notes": ["The remaining notes are on the crystal's structure and ground state.", "Without a U, the gap in r²SCAN of a compound with moments on an open d shell can be several times too narrow."]}, "run_times": {"this_property": ["Our DFT code, r²SCAN single point with density of states (36 atoms, 75 k-points, 486-point k-mesh for the density of states, spin-polarised): 81 s on 16 vCPUs (AMD EPYC)."]}}